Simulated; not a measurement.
{"material": "amorphous Si₀.₆Zn₀.₄O₀.₉₇N₀.₄₂ on GaN", "family": "amorphous insulators on GaN and silicon carbide", "design": {"channel": "GaN", "host": "Si", "guest": "Zn", "share": 0.4, "nitrogen": 0.3}, "what": "one cell of amorphous Si₀.₆Zn₀.₄O₀.₉₇N₀.₄₂", "formula": "Zn21N22O52Si32", "method": "Quenched from the melt with the learned potential PET-MAD, which also gave the vibrations, and relaxed with its cell in r²SCAN (our DFT code). The gap with vibrations is from one snapshot, so its difference from the gap at rest is noisy. A gap is at Γ. It passes over one filled level for every 20 anions, and up to as many empty ones that are spread over fewer than ten atoms. The optical permittivity is from r²SCAN in VASP.", "check_against_measurements": {"summary": "Barriers for holes were compared with 18 photoemission values from three groups, mostly of simple oxides on GaN. A change of insulator within one group's values was 0.63 eV off, against 1.03 eV for predicting no change, but among the metal oxides alone it was hardly better than predicting no change. Barriers for electrons failed the same check (1.6 eV off, no better than no change), and oxynitrides, the interface's own dipole and the other properties are unchecked.", "properties": {"barrier for holes": {"bar": "missed, with an error in a change of 0.63 eV, where 0.5 was allowed and predicting no change gives 1.03", "least_change_taken_as_resolved": "0.65 eV"}}, "failed": {"barrier for electrons": "an error in a change of 1.63 eV, against a bar of 0.50 and 1.60 for predicting no change"}}, "known_limit": "Against 12 measured cases on GaN and SiC, ten of this method's conduction edges were within about 0.8 eV, as often high as low. MgO's was about 3 eV too low, and that of an oxide of Al and Ti 1.5 eV too high. So a change in the barrier for electrons between insulators was no better than predicting none.", "caveats": ["By our own rule, a cell is partly crystallised if its cations' strongest Bragg peak is over half a perfect crystal's. Glassy ones have 0.15 to 0.4 of it, and some lie between.", "The hybrid's gaps of these glasses can miss those of real films by about 2 eV either way. Silica's is 9.9 eV against a measured 8.9 (Afanas'ev and Stesmans, 2000), and MgO's barriers on GaN are 2.3 eV for holes and 0.1 for electrons, against a measured 1.2 and 2.8 (Supardan and colleagues, 2019)."], "quench_ps": 14.4, "partly_crystallised": false, "density_g_cm3": 3.382, "optical_permittivity_zz": 2.957, "gap_ev": {"r2scan": 3.023, "hse06": 4.1, "dielectric_dependent_pbe0": 5.661, "dielectric_dependent_pbe0_with_vibrations": 5.314}, "cations": {"Si": {"anions_around": 4.031, "median_bond_angstrom": 1.668}, "Zn": {"anions_around": 3.524, "median_bond_angstrom": 1.967}}, "largest_force_left_ev_angstrom": 0.042, "structure_from_learned_potential": {"lattice_angstrom": [[11.875, 0.0, 0.0], [0.0, 11.875, 0.0], [0.0, 0.0, 11.875]], "sites_fractional": [["O", 0.6902, 0.9208, 0.4533], ["O", 0.554, 0.5087, 0.4904], ["Si", 0.666, 0.7851, 0.4814], ["O", 0.0314, 0.6707, 0.8638], ["O", 0.0895, 0.0663, 0.9441], ["Si", 0.0531, 0.7813, 0.391], ["O", 0.9989, 0.4837, 0.4887], ["O", 0.9406, 0.4066, 0.6785], ["N", 0.0207, 0.0458, 0.3814], ["Si", 0.737, 0.0284, 0.3755], ["N", 0.5422, 0.7313, 0.5502], ["Si", 0.1302, 0.1463, 0.8396], ["O", 0.7441, 0.0125, 0.9373], ["Si", 0.0336, 0.5699, 0.9545], ["O", 0.519, 0.4283, 0.1266], ["Si", 0.4972, 0.7611, 0.6877], ["O", 0.0736, 0.2716, 0.8253], ["Zn", 0.5249, 0.1115, 0.7173], ["Si", 0.9675, 0.2074, 0.1583], ["O", 0.2273, 0.9651, 0.5897], ["Si", 0.4633, 0.434, 0.002], ["Si", 0.1412, 0.7076, 0.7877], ["Si", 0.4905, 0.7545, 0.2588], ["Si", 0.0143, 0.52, 0.3614], ["O", 0.7816, 0.6941, 0.1993], ["O", 0.926, 0.225, 0.2887], ["Si", 0.2538, 0.5492, 0.0775], ["Zn", 0.5786, 0.7077, 0.003], ["N", 0.0611, 0.309, 0.115], ["Zn", 0.9858, 0.2416, 0.6659], ["Si", 0.1696, 0.3545, 0.2075], ["O", 0.452, 0.808, 0.9531], ["O", 0.3496, 0.582, 0.54], ["O", 0.9644, 0.795, 0.4932], ["O", 0.3799, 0.1029, 0.6689], ["N", 0.6312, 0.3957, 0.6855], ["O", 0.6468, 0.1977, 0.0174], ["O", 0.5528, 0.4831, 0.9129], ["Zn", 0.7232, 0.4991, 0.9037], ["Si", 0.8962, 0.4849, 0.5777], ["N", 0.2288, 0.6747, 0.1425], ["Zn", 0.098, 0.9463, 0.6825], ["Zn", 0.8291, 0.6575, 0.0482], ["N", 0.8177, 0.9744, 0.269], ["Zn", 0.8622, 0.0506, 0.0316], ["Si", 0.5874, 0.2294, 0.3529], ["N", 0.1892, 0.584, 0.724], ["O", 0.5984, 0.7913, 0.3334], ["O", 0.6693, 0.5214, 0.2718], ["N", 0.0972, 0.4464, 0.284], ["N", 0.2364, 0.9543, 0.0946], ["O", 0.7757, 0.4558, 0.5209], ["O", 0.0404, 0.8644, 0.0356], ["Si", 0.32, 0.5571, 0.6758], ["Zn", 0.9844, 0.4618, 0.1563], ["O", 0.7547, 0.7916, 0.5968], ["O", 0.7141, 0.6504, 0.9464], ["O", 0.0026, 0.2384, 0.5083], ["O", 0.3566, 0.4272, 0.7129], ["Zn", 0.3205, 0.3111, 0.8128], ["N", 0.9735, 0.6044, 0.0781], ["Zn", 0.3949, 0.1374, 0.9745], ["N", 0.0038, 0.0559, 0.1468], ["Zn", 0.2564, 0.8039, 0.0339], ["Si", 0.6405, 0.0969, 0.9207], ["Zn", 0.5217, 0.4904, 0.7511], ["O", 0.9751, 0.4653, 0.8928], ["Zn", 0.3762, 0.67, 0.8837], ["Zn", 0.2685, 0.9394, 0.4344], ["N", 0.7668, 0.3468, 0.879], ["Si", 0.8546, 0.7212, 0.5388], ["O", 0.2646, 0.169, 0.8631], ["O", 0.4183, 0.937, 0.5134], ["N", 0.409, 0.8773, 0.7266], ["O", 0.8851, 0.5232, 0.3037], ["N", 0.6351, 0.2838, 0.4802], ["N", 0.8723, 0.2184, 0.0496], ["O", 0.6389, 0.1844, 0.8064], ["Zn", 0.7439, 0.8357, 0.2548], ["O", 0.1877, 0.8021, 0.4026], ["Si", 0.754, 0.2876, 0.0097], ["Si", 0.3365, 0.979, 0.1915], ["Si", 0.7161, 0.1805, 0.55], ["Si", 0.3534, 0.1726, 0.2689], ["O", 0.0745, 0.0942, 0.7254], ["N", 0.7674, 0.6876, 0.4231], ["O", 0.5879, 0.8078, 0.7859], ["Si", 0.1007, 0.9841, 0.0552], ["Zn", 0.152, 0.1224, 0.3347], ["O", 0.0969, 0.7972, 0.7011], ["Si", 0.9615, 0.9795, 0.2698], ["O", 0.8932, 0.617, 0.6177], ["O", 0.424, 0.6687, 0.3555], ["Si", 0.7084, 0.2996, 0.7593], ["O", 0.7357, 0.4028, 0.089], ["O", 0.1626, 0.5277, 0.9783], ["O", 0.2678, 0.4318, 0.1455], ["Si", 0.6448, 0.4142, 0.5422], ["Zn", 0.5358, 0.0202, 0.4616], ["O", 0.786, 0.2355, 0.6593], ["Si", 0.7735, 0.6052, 0.3046], ["O", 0.0117, 0.8467, 0.2732], ["N", 0.6141, 0.0911, 0.3405], ["Zn", 0.2558, 0.6889, 0.3012], ["O", 0.3992, 0.1041, 0.1456], ["O", 0.5243, 0.6891, 0.1493], ["Zn", 0.9921, 0.317, 0.9583], ["O", 0.4084, 0.8632, 0.2252], ["Si", 0.4912, 0.8931, 0.8486], ["O", 0.0551, 0.6514, 0.3511], ["Zn", 0.0676, 0.4779, 0.7466], ["O", 0.4075, 0.3167, 0.9581], ["Si", 0.6398, 0.4176, 0.1885], ["N", 0.2322, 0.2429, 0.2645], ["N", 0.8109, 0.1188, 0.4611], ["Si", 0.4704, 0.6199, 0.4845], ["Si", 0.9417, 0.1625, 0.4174], ["O", 0.3735, 0.5454, 0.0028], ["O", 0.4509, 0.2424, 0.3326], ["O", 0.2354, 0.7493, 0.8812], ["Zn", 0.0615, 0.7337, 0.1314], ["O", 0.6263, 0.0878, 0.5942], ["N", 0.5137, 0.0298, 0.8955], ["N", 0.3056, 0.042, 0.317], ["N", 0.4338, 0.6351, 0.7351], ["O", 0.6476, 0.3015, 0.2547], ["Si", 0.3564, 0.9747, 0.6323]]}, "structure_after_r2scan": {"lattice_angstrom": [[11.913, 0.098, -0.128], [0.098, 11.702, 0.25], [-0.128, 0.25, 12.025]], "sites_fractional": [["O", 0.6911, 0.9136, 0.4542], ["O", 0.5523, 0.5089, 0.486], ["Si", 0.6655, 0.7758, 0.4812], ["O", 0.0281, 0.6821, 0.8576], ["O", 0.0895, 0.083, 0.9531], ["Si", 0.0537, 0.778, 0.3923], ["O", 0.9947, 0.4668, 0.4841], ["O", 0.9521, 0.3947, 0.6792], ["N", 0.021, 0.0395, 0.3825], ["Si", 0.7379, 0.0249, 0.3781], ["N", 0.541, 0.7294, 0.5521], ["Si", 0.1444, 0.1561, 0.8503], ["O", 0.7495, 0.0028, 0.9467], ["Si", 0.0289, 0.5784, 0.9496], ["O", 0.5201, 0.4291, 0.1233], ["Si", 0.4955, 0.7627, 0.6873], ["O", 0.1214, 0.2949, 0.8509], ["Zn", 0.5307, 0.1164, 0.7148], ["Si", 0.9664, 0.2088, 0.1579], ["O", 0.2277, 0.9857, 0.5853], ["Si", 0.4581, 0.4326, 0.002], ["Si", 0.1378, 0.7204, 0.7852], ["Si", 0.4885, 0.7509, 0.2631], ["Si", 0.0156, 0.5147, 0.3615], ["O", 0.7774, 0.6988, 0.1964], ["O", 0.9202, 0.2224, 0.2843], ["Si", 0.2514, 0.5517, 0.0766], ["Zn", 0.5696, 0.7035, 0.016], ["N", 0.0587, 0.3141, 0.1208], ["Zn", 0.9831, 0.235, 0.6515], ["Si", 0.1691, 0.356, 0.2101], ["O", 0.4478, 0.806, 0.9514], ["O", 0.3472, 0.5829, 0.5433], ["O", 0.9631, 0.7909, 0.4893], ["O", 0.3891, 0.1141, 0.6571], ["N", 0.6223, 0.3871, 0.6801], ["O", 0.651, 0.1938, 0.0122], ["O", 0.5436, 0.4759, 0.9084], ["Zn", 0.7108, 0.5007, 0.9038], ["Si", 0.8996, 0.4736, 0.5765], ["N", 0.2274, 0.677, 0.1405], ["Zn", 0.1048, 0.9721, 0.6815], ["Zn", 0.8227, 0.6617, 0.0468], ["N", 0.818, 0.9739, 0.2743], ["Zn", 0.8726, 0.0477, 0.0287], ["Si", 0.587, 0.2285, 0.3509], ["N", 0.1841, 0.597, 0.7213], ["O", 0.5975, 0.7865, 0.3356], ["O", 0.6749, 0.5168, 0.2642], ["N", 0.1013, 0.4506, 0.283], ["N", 0.2341, 0.9525, 0.0979], ["O", 0.7748, 0.45, 0.5283], ["O", 0.0321, 0.8761, 0.0325], ["Si", 0.3145, 0.5632, 0.6776], ["Zn", 0.9843, 0.4684, 0.1553], ["O", 0.7563, 0.7743, 0.5946], ["O", 0.7004, 0.6485, 0.955], ["O", 0.0041, 0.2322, 0.4989], ["O", 0.3456, 0.4306, 0.7222], ["Zn", 0.2956, 0.3231, 0.8332], ["N", 0.9701, 0.612, 0.0706], ["Zn", 0.403, 0.133, 0.9754], ["N", 0.0053, 0.0572, 0.1515], ["Zn", 0.2667, 0.8074, 0.0298], ["Si", 0.6462, 0.0898, 0.9223], ["Zn", 0.512, 0.4786, 0.7483], ["O", 0.9744, 0.4723, 0.8882], ["Zn", 0.372, 0.6707, 0.8775], ["Zn", 0.2689, 0.9326, 0.4377], ["N", 0.7625, 0.3497, 0.8728], ["Si", 0.8577, 0.7124, 0.5341], ["O", 0.2799, 0.1481, 0.8612], ["O", 0.4169, 0.9391, 0.516], ["N", 0.4091, 0.8834, 0.7254], ["O", 0.8884, 0.5244, 0.299], ["N", 0.6358, 0.2821, 0.476], ["N", 0.8775, 0.2194, 0.0426], ["O", 0.6508, 0.1745, 0.8047], ["Zn", 0.7401, 0.8379, 0.2568], ["O", 0.1882, 0.7982, 0.4042], ["Si", 0.7553, 0.2867, 0.0031], ["Si", 0.3342, 0.9788, 0.1933], ["Si", 0.7187, 0.1763, 0.5492], ["Si", 0.3532, 0.1704, 0.2692], ["O", 0.0755, 0.1188, 0.7375], ["N", 0.7682, 0.68, 0.4206], ["O", 0.5858, 0.8045, 0.7865], ["Si", 0.0997, 0.9896, 0.0599], ["Zn", 0.1525, 0.1181, 0.3397], ["O", 0.0952, 0.8201, 0.7016], ["Si", 0.961, 0.9776, 0.2718], ["O", 0.9049, 0.6061, 0.6132], ["O", 0.4191, 0.67, 0.3596], ["Si", 0.7098, 0.296, 0.7557], ["O", 0.7339, 0.3994, 0.0826], ["O", 0.1582, 0.5349, 0.9787], ["O", 0.2662, 0.4305, 0.1448], ["Si", 0.642, 0.4104, 0.5404], ["Zn", 0.5396, 0.0164, 0.4684], ["O", 0.788, 0.2339, 0.6565], ["Si", 0.7737, 0.6041, 0.3005], ["O", 0.0116, 0.8432, 0.2724], ["N", 0.6132, 0.0885, 0.3445], ["Zn", 0.2502, 0.6859, 0.2986], ["O", 0.3965, 0.1043, 0.1476], ["O", 0.5173, 0.6817, 0.1585], ["Zn", 0.0032, 0.3241, 0.962], ["O", 0.4106, 0.8627, 0.2222], ["Si", 0.4918, 0.8921, 0.847], ["O", 0.0586, 0.646, 0.3608], ["Zn", 0.0695, 0.4826, 0.7494], ["O", 0.3971, 0.3159, 0.9667], ["Si", 0.6429, 0.415, 0.1827], ["N", 0.2308, 0.2409, 0.2695], ["N", 0.8125, 0.1142, 0.4625], ["Si", 0.4664, 0.6204, 0.4885], ["Si", 0.94, 0.157, 0.4127], ["O", 0.3695, 0.5476, 0.0021], ["O", 0.4508, 0.2429, 0.3272], ["O", 0.2327, 0.7561, 0.8797], ["Zn", 0.0632, 0.738, 0.1216], ["O", 0.6327, 0.0816, 0.5968], ["N", 0.5194, 0.0263, 0.8968], ["N", 0.306, 0.0369, 0.317], ["N", 0.4297, 0.637, 0.734], ["O", 0.65, 0.2967, 0.2518], ["Si", 0.3582, 0.986, 0.6291]]}, "run_times": ["r²SCAN and HSE06 on the channel's crystal in our DFT code (4 atoms): 11 s on 16 vCPUs (Intel Xeon).", "melt, quench and vibrations of the glass with PET-MAD, 6 runs (127 atoms): 2,992 to 5,861 s each on 4 vCPUs (AMD EPYC).", "r²SCAN relaxation of the glass in our DFT code, 6 runs (127 atoms): 244 to 773 s each on 16 vCPUs (AMD EPYC, Intel Xeon).", "levels of the glass in our DFT code, once with HSE06 and twice with dielectric-dependent PBE0, 6 runs (127 atoms): 293 to 656 s each on 16 vCPUs (AMD EPYC, Intel Xeon).", "melt and quench of the insulator on the channel with PET-MAD, 10 runs (312 atoms): 905 to 1,688 s each on 16 vCPUs (AMD EPYC, Intel Xeon).", "r²SCAN relaxation of the stack in our DFT code, 10 runs (402 atoms): 441 to 1,373 s each on 16 vCPUs (AMD EPYC, Intel Xeon)."]}